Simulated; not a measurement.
{"formula": "ZnBeS2", "space_group": "Cm", "property": "electronic permittivity and Born charges", "method": {"name": "HSE06 perturbation theory, with the ions held, on the structure from r²SCAN", "program": "dft", "known_error": "In our tests of HSE06 on 19 crystals without moments, the electronic permittivity was typically 2% from the measured one, and at worst 35% too low."}, "notes": ["The indices and the reflectance, at normal incidence, hold well below the gap and above the vibrations, and the polarisability is by Clausius and Mossotti's relation. A single permittivity is a mean over directions, and the single index and the reflectance follow from the mean electronic permittivity. The principal indices are listed lowest first, and the birefringence is their spread.", "Tensors have x along a and y in the plane of a and b, and a Born tensor is that of the atom at its site's listed position, with a row for each direction of the field. An element's sites are numbered in the structure's order.", "The structure's stability wasn't tested in HSE06.", "The remaining notes are on the crystal's structure and ground state.", "The gap in r²SCAN is typically 20 to 30% too narrow, by our tests."], "caution": "Some of these results are doubtful; see the notes after them.", "structure": {"cell": {"a": 11.983, "b": 3.611, "c": 6.317, "beta": 99.55}, "sites": [["Zn", "2a", 0, 0, 0], ["Zn", "2a", 0.2434, 0, 0.7345], ["Be", "2a", 0.4926, 0, 0.4851], ["Be", "2a", 0.7488, 0, 0.2483], ["S", "2a", 0.1962, 0, 0.0763], ["S", "2a", 0.4392, 0, 0.7849], ["S", "2a", 0.6717, 0, 0.5272], ["S", "2a", 0.9284, 0, 0.3209]], "relaxed_in": "r²SCAN", "starting_structure": "a calculated one from the Alexandria database"}, "values": {"electronic_permittivity": 5.07, "refractive_index": 2.25, "principal_refractive_indices": [2.241, 2.245, 2.267], "birefringence": 0.026, "reflectance_below_the_gap": 0.148, "electronic_polarisability_Å3_per_formula_unit": 9.26, "electronic_permittivity_tensor": [[5.02, 0, -0.01], [0, 5.04, 0], [-0.01, 0, 5.14]], "born_charges_e": [{"site": "Zn1", "mean": 1.94, "tensor": [[1.92, 0, 0.08], [0, 1.88, 0], [-0.03, 0, 2.02]]}, {"site": "Zn2", "mean": 1.95, "tensor": [[1.94, 0, -0.03], [0, 1.87, 0], [0.11, 0, 2.03]]}, {"site": "Be1", "mean": 1.76, "tensor": [[1.77, 0, -0.1], [0, 1.78, 0], [0, 0, 1.72]]}, {"site": "Be2", "mean": 1.75, "tensor": [[1.75, 0, 0.03], [0, 1.85, 0], [-0.11, 0, 1.65]]}, {"site": "S1", "mean": -1.84, "tensor": [[-1.71, 0, -0.03], [0, -1.98, 0], [-0.07, 0, -1.83]]}, {"site": "S2", "mean": -1.88, "tensor": [[-1.82, 0, 0.05], [0, -1.76, 0], [0.09, 0, -2.04]]}, {"site": "S3", "mean": -1.86, "tensor": [[-1.99, 0, 0.06], [0, -1.73, 0], [0.07, 0, -1.85]]}, {"site": "S4", "mean": -1.82, "tensor": [[-1.87, 0, -0.06], [0, -1.91, 0], [-0.05, 0, -1.69]]}]}, "ground_state": {"method": "r²SCAN", "program": "dft", "energy_above_hull_meV_per_atom": 23, "magnetic_order": "none"}, "notes_on_the_results": {"notes": ["Those differ slightly, which adds to the error of any difference between the runs, and can by itself fail a check.", "The field's first k-mesh was too coarse, so HSE06's response is from a finer one."]}, "run_times": {"this_property": ["HSE06 single point (8 atoms, 16 k-points): 8 s on 16 vCPUs (AMD EPYC).", "HSE06 DFPT permittivity and Born charges with their ground state (8 atoms, 16 k-points): 2.4 min on 16 vCPUs (AMD EPYC).", "HSE06 DFPT permittivity and Born charges with their ground state (8 atoms, 80 k-points, further k-points of its own for the field's response): 61 s on 16 vCPUs (AMD EPYC).", "Together these used 57 vCPU-minutes."]}}